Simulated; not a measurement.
{"material": "amorphous B₇₀Al₃₀ oxynitride with 32% N", "nominal_atomic_percent": {"Al": 13.08, "B": 30.53, "N": 18.05, "O": 38.35}, "how_its_cells_were_made": "The learned potential PET-MAD-S 1.6 cooled 6 melts of about 102 atoms (starting temperature 3200 to 3700 K) at 89 to 100 K/ps, with its pressure corrected to DFT's, to 45% of their starting temperature, and then to 300 K in a few ps. VASP, in r²SCAN+rVV10 without spin, then relaxed each glass's atoms and volume at 0 K. Springs kept the hot anions from pairing. So fast a quench leaves more disorder than a real glass has, and the composition may really crystallise or unmix.", "caution": "Some of these results are doubtful; see the notes after them.", "cell": "Number 2 of 6. One cell's values scatter about the glass's.", "atoms_in_the_cell": {"Al": 13, "B": 31, "N": 18, "O": 39}, "structure": {"method": "A learned potential's quench, last relaxed in r²SCAN+rVV10 by our DFT code.", "cubic_cell_side_angstrom": 10.359, "positions_angstrom": {"Al": [[6.58, 8.2, 0.86], [0.68, 8.76, 8.68], [0.26, 4.95, 2.06], [2.33, 8.82, 4.88], [0.79, 2.47, 3.67], [4.8, 6.77, 8.86], [7.81, 6.61, 9.07], [9.65, 2.4, 0.53], [8.31, 4.71, 6.78], [3.42, 0.59, 2.3], [0.69, 5.48, 7.98], [1.18, 8.24, 1.77], [0.73, 0.49, 1.22]], "B": [[0.99, 1.12, 8.74], [4.95, 4.96, 0.63], [3.25, 4.66, 6.86], [10.29, 6.93, 0.1], [6.25, 6.19, 2.46], [0.13, 1.26, 6.36], [9.34, 4.89, 10.03], [3.09, 6.08, 4.84], [0.53, 7.84, 6.28], [7.86, 7.5, 6.24], [4.61, 3.85, 8.79], [8.4, 10.02, 6.12], [7.67, 0.58, 0.12], [5.71, 4.08, 6.59], [10.26, 7.89, 4.14], [6.75, 4.72, 4.44], [4.72, 2.62, 0.59], [2.55, 3.43, 2.33], [2.77, 5.88, 2.24], [2.46, 7.42, 10.33], [8.97, 3.74, 4.03], [4.35, 7.36, 1.42], [4.57, 8.47, 6.6], [9.07, 9.48, 2.7], [4.35, 1.21, 9.8], [8.75, 8.96, 9.86], [7.78, 7.63, 3.73], [7.11, 0.14, 3.99], [4.84, 9.76, 4.41], [8.85, 1.51, 2.95], [3.19, 10.0, 8.16]], "N": [[7.54, 9.63, 0.1], [8.92, 7.57, 10.16], [0.13, 5.64, 9.7], [4.77, 5.05, 9.58], [6.99, 7.41, 2.57], [2.13, 4.63, 1.87], [1.11, 7.93, 10.24], [8.18, 0.24, 2.98], [2.51, 2.2, 2.85], [4.45, 1.23, 0.91], [10.1, 1.7, 2.23], [2.87, 7.08, 1.37], [0.65, 1.5, 10.05], [4.62, 2.61, 9.5], [5.18, 6.15, 1.47], [9.03, 8.36, 3.61], [10.25, 4.12, 3.64], [4.47, 4.03, 7.31]], "O": [[0.11, 6.67, 1.68], [0.6, 1.59, 5.14], [7.38, 0.08, 5.3], [7.88, 6.49, 7.22], [2.34, 5.05, 7.77], [9.49, 4.1, 0.86], [8.12, 4.92, 9.45], [1.03, 9.08, 6.05], [9.94, 4.53, 7.09], [5.71, 4.54, 5.26], [10.29, 7.1, 5.28], [5.17, 8.94, 5.42], [6.61, 5.05, 3.14], [4.92, 3.74, 1.33], [3.06, 4.9, 5.5], [7.43, 7.14, 4.99], [0.58, 7.34, 7.56], [3.27, 6.09, 3.48], [3.52, 9.92, 3.99], [5.77, 0.07, 3.64], [10.04, 9.46, 1.72], [8.01, 1.8, 0.12], [8.1, 4.51, 4.9], [3.5, 9.32, 7.02], [6.32, 7.35, 9.62], [1.13, 8.29, 3.6], [4.88, 8.58, 1.35], [2.96, 7.3, 5.43], [9.59, 9.65, 9.05], [4.15, 0.18, 8.92], [9.34, 0.51, 6.53], [8.32, 2.54, 3.71], [1.83, 10.18, 8.53], [6.89, 3.81, 7.19], [5.06, 7.44, 7.26], [2.12, 9.92, 1.68], [8.34, 8.73, 6.62], [0.73, 1.68, 7.54], [3.34, 7.59, 9.35]]}}, "density": {"method": "The volume that VASP's r²SCAN+rVV10 gave after the learned potential's quench.", "known_error": "It was 4% from the measured density (root mean square) in 45 oxide glasses and dense films.", "g_per_cm3": 2.33}, "thermal_conductivity": {"method": "Calculated by the harmonic theory of Allen and Feldman, in r²SCAN+rVV10 without spin, by our plane-wave PAW DFT code. That relaxed the cell's atoms again at its volume, to 0.003 eV/Å, and found its force constants by perturbation theory, at 500 eV and Γ. They were interpolated to 4×4×4 wavevectors, with the long-ranged forces of the Born charges. A mode's diffusivity sums its couplings to the others by the heat flux, and we gave that sum's delta function a Gaussian's standard deviation of 2 meV, which is four spacings of the lower half of the modes. The modes have Bose–Einstein statistics, and the structure is frozen at every temperature. Anharmonicity, the long free paths of sound waves, any electrons' heat and a film's interfaces are left out.", "known_error": "It usually reads low, and it failed its check on films. For about 55 bulk oxide glasses at room temperature, it gave a median 0.8 of the measured value, and 0.65 to 1.1 for eight in ten. About a quarter of those were measured as diffusivities, which we multiplied by our own heat capacities. For 19 oxide and nitride films the median was 0.8 too, but that range was 0.5 to 1.6, and it predicted the changes between one laboratory's films no better than assuming none. In–Zn and In–Ga–Zn oxides read 0.45 to 0.75, and no oxide of Hf or Zr could be checked. Other temperatures are nearly unchecked, and the cold values can be much lower still, as Si₃N₄'s was at 100 K.", "at_300_k_w_per_m_k": 0.861, "along_x_y_and_z_at_300_k_w_per_m_k": [0.85, 0.732, 1.0], "by_temperature_w_per_m_k": {"100 K": 0.354, "150 K": 0.525, "200 K": 0.662, "250 K": 0.772, "300 K": 0.861, "400 K": 0.994, "500 K": 1.09, "600 K": 1.15}}, "dielectric_response": {"method": "Perturbation theory in r²SCAN+rVV10 by our DFT code, on a shifted 2×2×2 mesh, with the ions' part from the harmonic modes at Γ. One soft mode can dominate that part in a cell.", "known_error": "These weren't themselves checked against measurements. In 356 oxide cells both constants were a median 2% above those of a method in VASP, whose static constant erred by about 25% against measured oxides. That one was 1.6 to 1.8 times too high for five of nine films with much La or Zr, and only 0.4 to 0.6 of the four highest measured constants, those of Nb₂O₅, SrTa₂O₆, LaLuO₃ and a bismuth borate.", "electronic_dielectric_constant": 2.8, "static_dielectric_constant": 5.75, "mean_born_charges_e": {"Al": 2.73, "B": 2.16, "N": -1.99, "O": -1.71}}, "notes_on_the_results": {"caution": ["In this cell, as last relaxed in r²SCAN+rVV10 by our DFT code, boron has only two neighbours within 2 Å at 2 of 31 sites. The learned potential's fast quench often leaves such atoms, which a real glass needn't have. In r²SCAN+rVV10, cells with them typically have a harmonic mode at 1,800 to 2,100 cm⁻¹, which cells without them lack."]}, "run_times": ["r²SCAN+rVV10 relaxation, perturbation theory with a field and Allen–Feldman sums in our DFT code (101 atoms): 318 s on 16 vCPUs (AMD EPYC)."]}